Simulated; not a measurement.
{"formula": "SrPt5Sb2", "space_group": "Immm", "property": "Mössbauer parameters", "of": {"nucleus": "121Sb"}, "method": {"name": "r²SCAN", "program": "dft", "known_error": "In our tests its isomer shifts missed 16 measured ones by 0.5 mm/s on average, and its quadrupole couplings missed 83 measured ones of various elements, three of them Sb's, by 10% in the median."}, "notes": ["The parameters are for atoms at rest. Velocities are for the γ ray of 37.13 keV. The coupling is eQVzz, for the ground level's tabulated quadrupole moment Q of −543 mb (Stone, IAEA, INDC(NDS)-0833, 2021).", "The isomer shift is against InSb, from the density at the nucleus by a straight line that is fitted to the measured shifts of 16 sites. In our tests that line put InSb itself at +0.47 mm/s, and not at zero. How well it ranks similar crystals hasn't been tested.", "Spin–orbit coupling is left out, which can move the gradients at and beside Pt and Sb. In our tests it moved some heavy elements' by next to nothing, and Bi's in Bi₂Se₃ by over half."], "values": {"sites": {"Sb": {"isomer_shift_mm_per_s": 2.13, "quadrupole_coupling_mm_per_s": -7.35, "Vzz_1e21_V_per_m2": 16.8, "asymmetry": 0.12, "Vzz_axis": "along a"}}}, "structure": {"cell": {"a": 4.174, "b": 7.245, "c": 10.639}, "sites": [["Sr", "2a", 0, 0, 0], ["Pt", "2d", 0.5, 0, 0.5], ["Pt", "8l", 0, 0.1925, 0.3679], ["Sb", "4j", 0.5, 0, 0.2531]], "relaxed_in": "r²SCAN", "starting_structure": "a calculated one from the Alexandria database"}, "ground_state": {"method": "r²SCAN", "program": "dft", "energy_above_hull_meV_per_atom": 107, "magnetic_order": "none"}, "notes_on_the_results": {"notes": ["By Löwdin's projections, Sb's valence shell holds 1.53 s and 3.36 p electrons, of which the p orbital along the axis of Vzz holds 1.06 electrons, and the two across it 1.15 each on average. These counts move charge from anions to cations, so they compare only between sites with like neighbours, and to about 0.03 electron. In our tests an imbalance of under 0.2 electron followed the gradient poorly. In a few test crystals an s electron was worth about −19 mm/s of shift, and a p electron +1."]}, "run_times": {"this_property": ["r²SCAN single point with electric field gradients, 2 runs (8 atoms): 16 s (1,215 k-points) and 47 s (2,400 k-points) on 16 vCPUs (Intel Xeon).", "r²SCAN single point (8 atoms, 540 k-points): 37 s on 4 vCPUs (Intel Xeon).", "Together these used 19 vCPU-minutes."]}}